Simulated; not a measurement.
{"formula": "W3FeB3", "space_group": "Cmcm", "property": "orbital make-up of the electronic states", "method": {"name": "r²SCAN, with Löwdin's projections of the states", "program": "our DFT code", "known_error": "In our tests on 61 crystals, our DFT code and VASP agreed within 0.05 eV on a centre and 1 point on a share nine times in ten, but another choice of orbitals often changes a share by 10 to 60% of itself, and typically moves a centre by 0.1 eV, or by 0.3 for an early metal's d and 0.7 for a metal's p."}, "notes": ["Our DFT code projects the states on free atoms' orbitals, made orthogonal by Löwdin's method, and our own script averages over energy, so counts and shares are approximate.", "A shell's centre is the mean energy of the middle 80% of its filled states, over all its element's atoms, and its marks are the means around their 10% and 90% points. Its count includes its share of the bonds, so a formally empty shell has one too.", "Energies are from the Fermi level, and states are counted down to −12 eV, or −17 for W 5d and B 2p. A shell may have gaps between its marks, so its centre is a mean and needn't be a level. Weight in a distant band can pull a mark far out, and the centre too.", "Densities of states are of both spins, and are converged to about 5%, except beside narrow peaks and in dips. Those at the Fermi level are averaged over about 0.1 eV, so beside a steep edge they take in its tail.", "The rest of the states lies in shells that aren't named, such as most elements' outer s, or in no orbital, as between the atoms. Most metals' empty p shells aren't projected on, so their neighbours' counts and shares take in part of that weight.", "These states are calculated without spin–orbit coupling, which would split W 5d.", "The remaining notes are on the crystal's structure and ground state.", "r²SCAN puts the magnetic metals Cr, Fe and Co too low in energy beside many of their compounds, so one that has been made can seem unstable, most of all where that element is among its competing phases.", "r²SCAN can give a metal moments that are too large, or that the real one lacks, and can choose the wrong order."], "structure": {"cell": {"a": 3.135, "b": 8.494, "c": 10.868}, "sites": [["W", "4c", 0, 0.0036, 0.25], ["W", "8f", 0, 0.2915, 0.1075], ["Fe", "4a", 0, 0, 0], ["B", "4c", 0, 0.7114, 0.25], ["B", "8f", 0, 0.4089, 0.6059]], "relaxed_in": "r²SCAN", "starting_structure": "a guess, made by putting other elements into another crystal's structure, and relaxing or resizing it with learned potentials"}, "values": {"filled_shells": {"W 5d": {"electrons_per_atom": 4.9, "centre_eV": -4.12, "lower_mark_eV": -8.2, "upper_mark_eV": -1.1}, "Fe 3d": {"electrons_per_atom": 6.8, "centre_eV": -2.87, "lower_mark_eV": -5.6, "upper_mark_eV": -0.7}, "B 2p": {"electrons_per_atom": 2.6, "centre_eV": -5.62, "lower_mark_eV": -9.6, "upper_mark_eV": -2.7}}, "states_at_the_fermi_level_per_eV_per_atom": 0.37, "mean_states_per_eV_per_atom_in_ranges_from_the_fermi_level": {"−1.5 to 0 eV": 0.38, "−0.3 to 0 eV": 0.32, "0 to 0.3 eV": 0.37, "0 to 1.5 eV": 0.49}, "shares_at_the_fermi_level_percent": {"W 5d": 57, "Fe 3d": 31, "B 2p": 8, "the rest": 3}, "states_at_the_fermi_level_per_eV_per_atom_of_its_element": {"W 5d": 0.48, "Fe 3d": 0.81, "B 2p": 0.072}}, "ground_state": {"method": "r²SCAN", "program": "our DFT code", "energy_above_hull_meV_per_atom": 5, "magnetic_order": "ferromagnetic"}, "notes_on_the_results": {"notes": ["Within 1.5 eV of the Fermi level the density of states, per eV and atom and averaged over about 0.1 eV, is highest (0.63) at +0.75 eV. Within 1.5 eV of the Fermi level it is lowest (0.28) at −0.25 eV."]}, "run_times": {"this_property": ["Our DFT code, r²SCAN single point with density of states (14 atoms, 576 k-points, 2,904-point k-mesh for the density of states, spin-polarised): 1.9 min on 16 vCPUs (AMD EPYC)."]}}